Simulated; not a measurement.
{"formula": "Mg2HgZnS4", "space_group": "I-42m", "property": "point defect", "of": {"defect": "La on Hg's site"}, "method": {"name": "DD-RSH-CAM supercell at one k-point, with the atoms held where r²SCAN left them after a search in PBEsol, and corrected for its size", "program": "VASP 6.6.1, with our DFT code for the band gap and the permittivities, and pydefect 0.10.1 for the correction", "known_error": "Seventeen donors' levels were 0.19 eV from measured ones on average, but the six deeper than 0.1 eV were 0.4 off and the worst 1.7."}, "notes": ["Charges from +1 to −1 were calculated, in a supercell of 48 atoms whose images lie 10.6 Å apart. There, at one mean-value k-point, away from Γ, VASP relaxed twelve defect structures with PBEsol, and then, with r²SCAN, the best at each charge that the defect held. A relaxation stops, often at its first step in the second functional, once it is predicted to gain under 4 meV more in the first or 8 meV in the second, and that gain is counted. One that runs out of steps may have up to 50 meV left. The size correction (after Kumagai and Oba) uses a static permittivity of 9.2 to 9.3 by axis.", "Where La has a partly filled d or f shell, its levels are less sure, since its structures and spins come from semilocal functionals, and a hybrid too can misplace such a shell.", "Only the nearest neighbours are listed, so longer bonds may be left out.", "The remaining notes are on the crystal's structure and ground state.", "The gap in r²SCAN is typically 20 to 30% too narrow, by our tests."], "caution": "Some of these results are doubtful; see the notes after them.", "structure": {"cell": {"a": 5.691, "c": 11.155}, "sites": [["Mg", "4d", 0, 0.5, 0.25], ["Hg", "2a", 0, 0, 0], ["Zn", "2b", 0, 0, 0.5], ["S", "8i", 0.2326, 0.2326, 0.374]], "relaxed_in": "r²SCAN", "starting_structure": "a calculated one from the Alexandria database"}, "values": {"host_band_gap_eV": 3.52, "stable_charges": [1, 0, -1], "further_charges_may_be_stable": true, "transition_levels": [{"charges": "+1/0", "above_valence_band_eV": 3.48, "below_conduction_band_eV": 0.04, "kind": "shallow donor"}, {"charges": "0/-1", "above_valence_band_eV": 3.5, "below_conduction_band_eV": 0.02}]}, "ground_state": {"method": "r²SCAN", "program": "our DFT code", "energy_above_hull_meV_per_atom": 29, "magnetic_order": "none"}, "notes_on_the_results": {"notes": ["VASP then ran DD-RSH-CAM on three of the defect's structures and on the perfect cell, with the atoms held. Those are the states that were stable in r²SCAN or might become so, with any other spin that lay lowest in PBEsol but that neither of the two could hold, and the hybrid hasn't tested any other charge. The valence-band top is the perfect cell's highest level, moved by r²SCAN's step from its k-point to the true top, and the gap of 3.5 eV is DD-RSH-CAM's by our DFT code. These values leave out spin–orbit coupling, which hardly changes the ground state's gap. DD-RSH-CAM's share of exact exchange falls from 100% at short range to 20% at long range, which is the inverse of the crystal's electronic permittivity, and is half way between at 0.4 Å.", "As the Fermi level rises through the gap, the defect's charge goes from +1 to 0, then −1. (+1/0) is shallow: no deeper state of its electron was found, and a hydrogen-like model with a calculated band mass of 0.23 free-electron masses binds it by roughly 0.037 eV. (0/−1) lies 3.50 eV above the valence-band top and 0.02 eV below the conduction-band bottom.", "Counting from the valence-band top, the study from r²SCAN's energies, in HSE06's gap of 2.8 eV, has (+1/0) at 2.68 eV. That puts (+1/0) 0.11 eV below HSE06's conduction-band bottom. That study's energy at a charge of 0 isn't plain r²SCAN's, whose self-interaction tends to spread a carrier. The trapped electron's energy is taken from its orbital, as calculated in the same structure without that carrier. Not all of that study's levels are settled.", "At a charge of +1, it has 4 S at 2.74 Å, where Hg had 4 S at 2.57 Å. At a charge of −1, it has 5 S at 2.76 to 2.97 Å, where Hg had 4 S at 2.57 Å, and lies 0.4 Å off the site, and one S atom has moved 1.3 Å towards the defect's site.", "No starting structure put a second electron into the first one's distortion, so a state with two may lie lower than any here, which would deepen its level or add one.", "A shallow level's depth isn't the hybrid's own, since the model takes its mass and permittivity from the study in r²SCAN. The level (0/−1) lies so near the conduction-band bottom that the charge −1 may not be stable."]}, "run_times": {"this_property": ["Our DFT code, r²SCAN DFPT permittivity and Born charges with their ground state (8 atoms, 75 k-points, further k-points of its own for the field's response): 35 s on 4 vCPUs (AMD EPYC).", "Our DFT code, RPA@r²SCAN dielectric matrix at one q-point with its ground state (8 atoms, 4 k-points, 754 empty bands, 150 eV screening cutoff): 17 s on 16 vCPUs (AMD EPYC).", "Our DFT code, DD-RSH-CAM single point (8 atoms, 75 k-points): 33 s on 16 vCPUs (AMD EPYC).", "Our DFT code, r²SCAN single point (8 atoms, 75 k-points): 4 s on 4 vCPUs (AMD EPYC).", "Our DFT code, HSE06 single point (8 atoms, 75 k-points): 25 s on 16 vCPUs (AMD EPYC).", "Our DFT code, r²SCAN single point with band energies (8 atoms, 5×5×5 k-mesh, bands at 4 k-points): 6 s on 4 vCPUs (AMD EPYC).", "Our DFT code, r²SCAN DFPT Γ-point phonons, permittivity and Born charges with their ground state (8 atoms, 75 k-points, further k-points of its own for the field's response): 23 s on 16 vCPUs (AMD EPYC).", "pydefect, finite-size charge corrections, 20 runs: 2 to 4 s each on 4 vCPUs (AMD EPYC), summing to 49 s.", "Its runs, timed or not, include those on the perfect crystal, and the semilocal search for the defect's structures."]}}